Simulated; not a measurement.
{"formula": "LaCuZn3", "space_group": "P6_3/mmc", "property": "Bader charges", "method": {"name": "r²SCAN, with Bader's analysis of the density", "program": "our DFT code", "known_error": "In our tests on over 100 crystals, our DFT code's and VASP's mean charges of an element differed by 0.01 e in the median, and by about 0.3 e at most, in perchlorates, where our DFT code's match a calculation with all the electrons."}, "notes": ["A Bader charge is not an oxidation state: in a salt it's usually smaller, and in an alloy it also counts how the atoms share the space.", "Our own script averages the atoms' charges, and gives any maximum of the density on a bond between two like atoms of a non-metal or metalloid to those atoms.", "Electrons between the atoms, as in an electride, count as an atom's unless the density has a maximum there."], "structure": {"cell": {"a": 6.348, "c": 5.34}, "sites": [["La", "2c", "1/3", "2/3", 0.25], ["Cu", "2a", 0, 0, 0], ["Zn", "6h", 0.8113, 0.6226, 0.25]], "relaxed_in": "r²SCAN", "starting_structure": "a calculated one from the Alexandria database"}, "values": {"mean_charges_e": {"La": 1.31, "Cu": -0.32, "Zn": -0.33}, "mean_basin_volumes_Å3": {"La": 22.7, "Cu": 14.9, "Zn": 18.5}}, "ground_state": {"method": "r²SCAN", "program": "our DFT code", "energy_above_hull_meV_per_atom": 85, "magnetic_order": "none"}, "notes_on_the_results": {"notes": ["The remaining notes are on the crystal's structure and ground state.", "Another structure of this formula, one from Alexandria in space group Cmcm, lies 45 meV per atom below the crystal."]}, "run_times": {"this_property": ["Our DFT code, r²SCAN single point with Bader charges (10 atoms, 576 k-points): 63 s on 4 vCPUs (Intel Xeon)."]}}